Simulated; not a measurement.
{"formula": "C13H15ClINO2", "space_group": "P-1", "property": "orbital make-up of the electronic states", "method": {"name": "r²SCAN+rVV10, with Löwdin's projections of the states", "program": "our DFT code", "known_error": "In our tests on 61 crystals, our DFT code and VASP agreed within 0.05 eV on a centre and 1 point on a share nine times in ten, but another choice of orbitals often changes a share by 10 to 60% of itself, and typically moves a centre by 0.1 eV, or by 0.3 for an early metal's d and 0.7 for a metal's p."}, "notes": ["Our DFT code projects the states on free atoms' orbitals, made orthogonal by Löwdin's method, and our own script averages over energy, so counts and shares are approximate.", "A shell's centre is the mean energy of the middle 80% of its filled states, over all its element's atoms, and its marks are the means around their 10% and 90% points. Its count includes its share of the bonds, so a formally empty shell has one too.", "Energies are from the valence-band top, and states are counted down to −12 eV. A shell may have gaps between its marks, so its centre is a mean and needn't be a level. Weight in a distant band can pull a mark far out, and the centre too.", "The shares of the highest filled and the lowest empty state are means over any states that are degenerate with them. Those within 0.3 eV can differ, since a flatter band nearby can outweigh that state.", "The rest of the states lies in shells that aren't named, such as most elements' outer s, or in no orbital, as between the atoms.", "These states are calculated without spin–orbit coupling, which would split I 5p."], "caution": "Some of these results are doubtful; see the notes after them.", "structure": {"cell": {"a": 7.879, "b": 9.724, "c": 9.831, "alpha": 98.51, "beta": 98, "gamma": 108.89}, "sites": [["C", "2i", 0.0162, 0.3615, 0.3136], ["C", "2i", 0.0123, 0.5439, 0.7759], ["C", "2i", 0.1005, 0.7884, 0.7238], ["C", "2i", 0.1488, 0.6001, 0.8933], ["C", "2i", 0.1552, 0.4094, 0.4395], ["C", "2i", 0.2364, 0.8379, 0.842], ["C", "2i", 0.273, 0.5502, 0.4886], ["C", "2i", 0.329, 0.2917, 0.1332], ["C", "2i", 0.3463, 0.1951, 0.2209], ["C", "2i", 0.4105, 0.6004, 0.6167], ["C", "2i", 0.435, 0.5045, 0.7053], ["C", "2i", 0.4368, 0.4421, 0.1705], ["C", "2i", 0.4767, 0.2494, 0.3447], ["H", "2i", 0.0686, 0.5735, 0.2469], ["H", "2i", 0.0858, 0.8657, 0.6583], ["H", "2i", 0.1609, 0.3229, 0.4962], ["H", "2i", 0.126, 0.1274, 0.6248], ["H", "2i", 0.1754, 0.5326, 0.9658], ["H", "2i", 0.2245, 0.0516, 0.5282], ["H", "2i", 0.2656, 0.6366, 0.4317], ["H", "2i", 0.26, 0.0787, 0.1944], ["H", "2i", 0.3312, 0.9514, 0.8726], ["H", "2i", 0.3533, 0.7824, 0.0187], ["H", "2i", 0.3538, 0.3871, 0.6775], ["H", "2i", 0.3687, 0.8509, 0.2478], ["H", "2i", 0.4225, 0.5183, 0.1034], ["H", "2i", 0.4336, 0.1541, 0.7454], ["H", "2i", 0.4926, 0.1738, 0.4123], ["O", "2i", 0.2471, 0.1301, 0.6106], ["O", "2i", 0.4553, 0.8377, 0.1894], ["N", "2i", 0.2584, 0.7438, 0.9242], ["I", "2i", 0.1395, 0.2127, 0.9414], ["Cl", "2i", 0.1515, 0.8643, 0.3603]], "relaxed_in": "r²SCAN+rVV10", "starting_structure": "a measured one from the Crystallography Open Database"}, "values": {"filled_shells": {"C 2p": {"electrons_per_atom": 2.8, "centre_eV": -5.08, "lower_mark_eV": -9.4, "upper_mark_eV": -1.5}, "H 1s": {"electrons_per_atom": 0.6, "centre_eV": -6.49, "lower_mark_eV": -9.9, "upper_mark_eV": -3.6}, "O 2p": {"electrons_per_atom": 5.0, "centre_eV": -4.4, "lower_mark_eV": -8.0, "upper_mark_eV": -2.0}, "N 2p": {"electrons_per_atom": 3.1, "centre_eV": -6.77, "lower_mark_eV": -10.3, "upper_mark_eV": -2.9}, "I 5p": {"electrons_per_atom": 4.9, "centre_eV": -1.81, "lower_mark_eV": -4.5, "upper_mark_eV": -0.7}, "Cl 3p": {"electrons_per_atom": 5.7, "centre_eV": -1.39, "lower_mark_eV": -2.3, "upper_mark_eV": -1.1}}, "shares_within_0.3_eV_of_the_valence_band_top_percent": {"C 2p": 78, "I 5p": 16, "N 2p": 4, "Cl 3p": 1, "the rest": 1}, "shares_within_0.3_eV_of_the_conduction_band_bottom_percent": {"C 2p": 81, "N 2p": 14, "I 5p": 1, "the rest": 3}, "shares_of_the_highest_filled_state_percent": {"C 2p": 83, "I 5p": 10, "N 2p": 6, "the rest": 1}, "shares_of_the_lowest_empty_state_percent": {"C 2p": 81, "N 2p": 16, "the rest": 3}}, "ground_state": {"method": "r²SCAN+rVV10", "program": "our DFT code", "energy_above_hull_meV_per_atom": 171, "magnetic_order": "none"}, "notes_on_the_results": {"notes": ["What a shell has below the lowest energy that is counted, as in the 2s bands of N, O and F, is left out, so its count can be short. That limit may run through a band here, so the marks and centres of N 2p may depend on it.", "The remaining notes are on the crystal's structure and ground state.", "Its volume ends 6% smaller than in the measured structure from which it began. The calculation leaves out thermal and zero-point expansion.", "In our tests on crystals of molecules, so narrow a gap in r²SCAN+rVV10 was typically 25 to 40% narrower than HSE06's, which may itself be too narrow."]}, "run_times": {"this_property": ["Our DFT code, r²SCAN+rVV10 single point with density of states (66 atoms, 36 k-points, 288-point k-mesh for the density of states): 2.5 min on 16 vCPUs (AMD EPYC)."]}}